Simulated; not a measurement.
{"formula": "Sm2MnTiO6", "space_group": "P2_1/c", "property": "refractive index and optical absorption", "method": {"name": "r²SCAN+U by independent particles, moved to HSE06's gap, without excitons, local fields, phonons or spin–orbit coupling", "program": "our DFT code", "known_error": "We have no test on magnets or with 4f electrons held in the core, and in our tests on 54 other crystals with direct gaps over 1.2 eV, it missed the refractive index measured below the gap by 3% on average."}, "notes": ["In a magnet one shift for all transitions is crude, and those within an ion's own shell, which colour many such crystals, are missing. The 4f electrons of Sm are held in the core, so every transition from or to them is missing, and the real crystal can absorb light below these onsets.", "The onsets share the error of HSE06's gap. In our tests on 44 magnetic insulators of 3d metals, HSE06 missed the measured gap, mostly an edge of absorption, by 0.7 eV on average, and was usually too wide.", "The remaining notes are on the crystal's structure and ground state.", "Sm is calculated as trivalent, with its 4f electrons held in the core, so their moment and levels are left out. Its PAW file is pslibrary's, regenerated with an added f projector that was set by agreement with VASP.", "Sm's empty 4f level may really lie below the conduction band, and narrow the gap.", "In our tests on oxides of divalent Mn or Ni, the gap in r²SCAN with a U was mostly too narrow, by up to 1.8 eV.", "r²SCAN+U can choose the wrong magnetic order, or give one to a crystal that really has none."], "values": {"refractive_index_at_long_wavelengths": 2.16, "electronic_permittivity": 4.68, "refractive_index_at_589_nm": 2.24, "refractive_index_at_589_nm_by_polarisation": {"at 21° from c": 2.21, "at 13° from a": 2.25, "along b": 2.26}, "birefringence_at_long_wavelengths": 0.048, "birefringence_at_589_nm": 0.054, "abbe_number": 18, "onset_of_direct_absorption_at_1_per_μm_eV": 3.21, "onset_above_band_gap_eV": 0.1, "onset_of_direct_absorption_at_10_per_μm_eV": 3.43, "direct_absorption_at_589_nm_per_μm": 0, "efficiency_of_an_ideal_solar_cell_0.5_μm_thick_by_direct_absorption_percent": 2.7}, "structure": {"cell": {"a": 5.429, "b": 5.737, "c": 9.486, "beta": 124.56}, "sites": [["Sm", "4e", 0.2307, 0.0645, 0.7482], ["Mn", "2a", 0, 0, 0], ["Ti", "2d", 0.5, 0, 0.5], ["O", "4e", 0.1539, 0.1846, 0.447], ["O", "4e", 0.2577, 0.7108, 0.4389], ["O", "4e", 0.3722, 0.0416, 0.2617]], "relaxed_in": "r²SCAN+U (U = 1.7 eV on Mn and 1.4 eV on Ti)", "starting_structure": "a measured one from the Crystallography Open Database"}, "ground_state": {"method": "r²SCAN+U", "program": "our DFT code", "energy_above_hull_meV_per_atom": 0, "magnetic_order_without_4f_moments": "antiferromagnetic"}, "notes_on_the_results": {"notes": ["Every transition is moved up by 0.97 eV, which makes the least direct gap 3.15 eV, as in HSE06. The band gap in HSE06 is 3.12 eV, and without phonons nothing is absorbed between the two.", "The transition across r²SCAN+U's least direct gap is weak: its Kane energy 2|p|²/m is 0.11 eV, as a mean over polarisations. That is summed over the 2 transitions within about 0.03 eV of the lowest. The first transition at that point whose mean Kane energy is 1 eV or more lies 2.50 eV higher.", "Some polarisation reaches 1 per μm at 3.16 eV, and at 3.34 eV all of them do, a spread of 0.18 eV. The first polarisation lies at 14° from c and the last at 8° from a, 77° apart.", "Up to 10 eV, the mean ε₂, smoothed, has peaks of 2.3 at 3.7 eV and 5.1 at 6.0 eV.", "Sunlight (AM1.5G) offers 1.3 mA/cm² above the band gap of 3.12 eV, of which a film 500 nm thick on a mirror, with no reflection at its front, absorbs 1.1. With only the radiative loss of a perfect absorber with that gap, a film's efficiency would be 2.7%."]}, "run_times": {"this_property": ["Our DFT code, HSE06 single point with band energies (40 atoms, 16 k-points, bands at 5 k-points, spin-polarised): 12 min on 32 vCPUs (AMD EPYC).", "Our DFT code, r²SCAN+U single point with independent-particle optics, 2 runs (40 atoms, 96 k-points, spin-polarised): 2.1 min (1 k-point for the optics, 135 empty bands) and 39 min (189 empty bands) on 16 vCPUs (AMD EPYC).", "Together these used 18 vCPU-hours."]}}